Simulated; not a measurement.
{"formula": "MnSiS4", "space_group": "C2/m", "property": "electric field gradients and quadrupole couplings", "method": {"name": "r²SCAN+rVV10", "program": "dft", "known_error": "In our tests on 74 crystals, none a known magnet or with a U, 83 quadrupole couplings lay typically 10% from the measured ones, but small ones can be far off, and in four salts with nearly degenerate d orbitals Fe's Mössbauer splittings were mostly 1.6 to 3 times too large."}, "notes": ["The gradients are for atoms at rest. Vzz is the tensor's principal value of largest size. A coupling is the size of eQVzz/h, for the isotope's tabulated quadrupole moment Q (Stone, IAEA, INDC(NDS)-0833, 2021). A site's number counts its element's sites in the structure's order.", "The gradients are those of the magnetic state, whose order, uneven filling of the orbitals or slight distortion can give a site a gradient or an asymmetry that the structure's symmetry forbids. Where it makes a site's atoms differ, the largest is given. An NQR line leaves out the hyperfine field of that order, which would split it.", "The remaining notes are on the crystal's structure and ground state.", "Without a U, the gap in r²SCAN+rVV10 of a compound with moments on an open d shell can be several times too narrow.", "r²SCAN+rVV10 can choose the wrong magnetic order, or give one to a crystal that really has none."], "values": {"sites": {"Mn": {"Vzz_1e21_V_per_m2": -0.58, "asymmetry": 0.14, "Vzz_axis": "at 46° to its shortest bond (to S)", "isotope": "55Mn", "quadrupole_coupling_size_MHz": 4.65, "highest_NQR_line_MHz": 1.39}, "Si": {"Vzz_1e21_V_per_m2": -0.31, "asymmetry": 0.61}, "S1": {"Vzz_1e21_V_per_m2": -5.58, "asymmetry": 0.18, "isotope": "33S", "quadrupole_coupling_size_MHz": 9.36, "highest_NQR_line_MHz": 4.71}, "S2": {"Vzz_1e21_V_per_m2": -4.36, "asymmetry": 0.56, "isotope": "33S", "quadrupole_coupling_size_MHz": 7.32, "highest_NQR_line_MHz": 3.85}}}, "structure": {"cell": {"a": 12.881, "b": 3.308, "c": 5.762, "beta": 116.46}, "sites": [["Mn", "2a", 0, 0, 0], ["Si", "2d", 0, 0.5, 0.5], ["S", "4i", 0.1133, 0, 0.4501], ["S", "4i", 0.3867, 0, 0.0608]], "relaxed_in": "r²SCAN+rVV10", "starting_structure": "a calculated one from the Alexandria database"}, "ground_state": {"method": "r²SCAN+rVV10", "program": "dft", "energy_above_hull_meV_per_atom": 40, "magnetic_order": "antiferromagnetic"}, "notes_on_the_results": {"notes": ["By Löwdin's projections, Mn's d orbitals hold 5.40 electrons, and dxy + dx²−y² − (dxz + dyz)/2 − dz² is −0.02, with z along the axis of Vzz. These counts move charge from anions to cations, so they compare only between sites with like neighbours, and to about 0.03 electron. A positive imbalance makes Vzz more positive, but uneven p orbitals, which aren't counted, often outweigh it."]}, "run_times": {"this_property": ["r²SCAN+rVV10 single point with electric field gradients (12 atoms, 216 k-points, spin-polarised): 20 s on 16 vCPUs (AMD EPYC).", "r²SCAN+rVV10 single point (12 atoms, 216 k-points, spin-polarised): 25 s on 16 vCPUs (AMD EPYC).", "Together these used 12 vCPU-minutes."]}}